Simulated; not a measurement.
{"formula": "SbS8Cl3", "space_group": "P-1", "property": "orbital make-up of the electronic states", "method": {"name": "r²SCAN+rVV10, with Löwdin's projections of the states", "program": "our DFT code", "known_error": "In our tests on 61 crystals, our DFT code and VASP agreed within 0.05 eV on a centre and 1 point on a share nine times in ten, but another choice of orbitals often changes a share by 10 to 60% of itself, and typically moves a centre by 0.1 eV, or by 0.3 for an early metal's d and 0.7 for a metal's p."}, "notes": ["Our DFT code projects the states on free atoms' orbitals, made orthogonal by Löwdin's method, and our own script averages over energy, so counts and shares are approximate.", "A shell's centre is the mean energy of the middle 80% of its filled states, over all its element's atoms, and its marks are the means around their 10% and 90% points. Its count includes its share of the bonds, so a formally empty shell has one too.", "Energies are from the valence-band top, and states are counted down to −17 eV. A shell may have gaps between its marks, so its centre is a mean and needn't be a level. Weight in a distant band can pull a mark far out, and the centre too.", "The shares of the highest filled and the lowest empty state are means over any states that are degenerate with them. Those within 0.3 eV can differ, since a flatter band nearby can outweigh that state.", "The rest of the states lies in shells that aren't named, such as most elements' outer s, or in no orbital, as between the atoms.", "These states are calculated without spin–orbit coupling, which would split Sb 5p.", "The remaining notes are on the crystal's structure and ground state.", "In a crystal of molecules, the gap in r²SCAN+rVV10 was typically 35 to 45% narrower than by G₀W₀ in our tests."], "structure": {"cell": {"a": 8.052, "b": 8.544, "c": 10.568, "alpha": 93.63, "beta": 107.73, "gamma": 111.98}, "sites": [["Sb", "2i", 0.1892, 0.4234, 0.1551], ["S", "2i", 0.0641, 0.2632, 0.5079], ["S", "2i", 0.1186, 0.1788, 0.861], ["S", "2i", 0.1625, 0.9903, 0.1813], ["S", "2i", 0.1612, 0.7365, 0.6489], ["S", "2i", 0.2898, 0.2997, 0.4425], ["S", "2i", 0.2958, 0.0669, 0.3877], ["S", "2i", 0.2894, 0.0461, 0.9099], ["S", "2i", 0.3483, 0.9877, 0.7419], ["Cl", "2i", 0.2293, 0.6153, 0.9961], ["Cl", "2i", 0.2434, 0.6505, 0.3278], ["Cl", "2i", 0.4871, 0.5416, 0.7901]], "relaxed_in": "r²SCAN+rVV10", "starting_structure": "a calculated one from the Materials Project"}, "values": {"filled_shells": {"Sb 5s": {"electrons_per_atom": 1.9, "centre_eV": -7.64, "lower_mark_eV": -13.9, "upper_mark_eV": -1.1}, "Sb 5p": {"electrons_per_atom": 2.1, "centre_eV": null, "lower_mark_eV": null, "upper_mark_eV": -1.6}, "S 3p": {"electrons_per_atom": 4.1, "centre_eV": null, "lower_mark_eV": null, "upper_mark_eV": -0.6}, "Cl 3p": {"electrons_per_atom": 5.4, "centre_eV": -2.46, "lower_mark_eV": -4.7, "upper_mark_eV": -1.3}}, "shares_within_0.3_eV_of_the_valence_band_top_percent": {"S 3p": 82, "Cl 3p": 6, "Sb 5s": 2, "Sb 5p": 1, "the rest": 8}, "shares_within_0.3_eV_of_the_conduction_band_bottom_percent": {"S 3p": 69, "Sb 5p": 6, "Cl 3p": 3, "the rest": 22}, "shares_of_the_highest_filled_state_percent": {"S 3p": 81, "Cl 3p": 7, "Sb 5s": 3, "Sb 5p": 1, "the rest": 9}, "shares_of_the_lowest_empty_state_percent": {"S 3p": 70, "Sb 5p": 5, "Cl 3p": 3, "Sb 5s": 1, "the rest": 22}}, "ground_state": {"method": "r²SCAN+rVV10", "program": "our DFT code", "energy_above_hull_meV_per_atom": 0, "magnetic_order": "none"}, "notes_on_the_results": {"notes": ["Part of Sb 5p lies far down, among the s bands, which pull its lower mark down to −14.9 eV, and can pull its centre too, which comes out at −4.93 eV, so neither is given as a value.", "Part of S 3p lies far down, among the s bands, which pull its lower mark down to −9.2 eV, and can pull its centre too, which comes out at −3.22 eV, so neither is given as a value."]}, "run_times": {"this_property": ["Our DFT code, r²SCAN+rVV10 single point with density of states (24 atoms, 48 k-points, 336-point k-mesh for the density of states): 92 s on 16 vCPUs (AMD EPYC)."]}}